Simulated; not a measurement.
{"step": "C2H4* → 2 CH2*", "face": "tetragonal MoSi₂(110)", "about": "Part of a network of reactions for the thermal atomic layer deposition of MoSi2 on itself. The slab was cut from the crystal at rev-vdW-DF2's lattice (a = 3.215, c = 7.867 Å), and is 6.8 Å thick, with its lowest 50% of atoms held and Mo and Si outermost. In rev-vdW-DF2 its surface energy is 8% above that of the lowest face that was tried, (112), at chemical potentials midway between those of the film's equilibria with its two neighbouring solids. In rev-vdW-DF2's tests of this slab with Cl, CO and an adatom, a finer k-mesh than the energies' moved an energy of adsorption by up to 0.005 eV (0.2%), a wider cell (where the site was the same) by 0.007 eV (0.3%), and more held layers by 0.04 eV (2.1%), where the percentages are of those energies' mean size. The film is taken to be this form of the crystal, though it may grow in another, or be amorphous.", "method": "Plane-wave PAW DFT in our DFT code. rev-vdW-DF2 made the structures and vibrations, from starts that learned potentials proposed, and r²SCAN+rVV10, optB88-vdW and RPBE are single points on those structures. optB88-vdW is close kin to rev-vdW-DF2, so their agreement shows little, and RPBE has no dispersion, so it binds large fragments too weakly. A star marks what is adsorbed. Each fragment is alone in its cell on a clean face, where a film that grows is crowded and rough. Energies are electronic, with no zero-point energy unless they say so. The slab is Mo28Si56, with its lowest 42 atoms held, in a cell of 1.25 nm² by 22.5 Å, with a dipole correction. Its k-mesh is 2×2 shifted for structures and 3×3 for energies, which are extrapolated from a Gaussian smearing of 0.2 eV. Each energy had a search for lower electronic states. rev-vdW-DF2's also tested for a magnet, and the other methods have spin only where it found one. Wavenumbers are with the slab held still, so by the reduced mass the stretch of a bond to one of its atoms is too low, by up to about half where that atom is much the lighter. Reactants and products are each at their lowest found, and apart, from runs that aren't among those timed here. Free molecules and solids were relaxed in rev-vdW-DF2 too, in cells and meshes of their own, and each method has one cutoff for them and the slab. Atoms count as bonded within 1.22 times the sum of their covalent radii plus 0.1 Å, and hollows of different stacking aren't told apart.", "search": "The learned potential PET-MAD began 18 scans and 40 guesses with the bonds half made, and refined the lowest, which it also tried at 24 other places. Another learned potential climbed from 32 copies of the lowest tops. DFT tried 2 of the lowest paths, and a lower one may exist. Moves between sites and conformers are taken to be faster than the step. One calculator jumped between all these structures, which is the likely cause of any warning on its trajectory's energy.", "known_errors": ["Against 15 barriers of small molecules on Ru, Rh, Ir and NiAl, derived from measurements (three are those of functionals that match molecular beams, one of them RPBE), the mean absolute error was 0.41 eV (46% of the mean size) in rev-vdW-DF2, 0.50 (55%) in r²SCAN+rVV10, 0.35 (39%) in optB88-vdW and 0.16 (18%) in RPBE. On average rev-vdW-DF2 put the 7 from the gas 0.56 eV (77%) too low, the 5 splittings on the surface 0.29 eV (31%) too low and the 3 recombinations 0.28 eV (22%) too high. In rev-vdW-DF2, 29 differences between them of over 0.2 eV (0.87 on average) were 58% off, and 86% had the right sign. So rev-vdW-DF2 missed our pass mark (0.2 eV and 25%, with differences under 50% off and 85% right in sign). RPBE met it. Trends between faces are barely tested. No measured case had a halogen, a precursor or a large ligand, or was on Mo or a silicide.", "A random 162 steps were searched again on PET-MAD alone, about three times as hard and from another seed. In rev-vdW-DF2 its top was over 0.1 eV lower (about 14% of a typical barrier) in 24, and that much higher in 11. Only 10 of the lower ones were converged saddles that lead to the products, and those were at most 0.5 eV lower.", "As a test of the program alone, VASP made r²SCAN+rVV10 single points on the same structures for 1099 steps of smaller fragments without spin. Its barriers differed from our DFT code's by a mean 0.004 eV (0.6% of their mean size), and by at most 0.03."], "outcome": "The top is a saddle that was converged on DFT's forces, with a negative curvature along its mode. DFT relaxations from its two sides gave the structures before and after it. Those could stop at 0.05 eV/Å, so either may be a shelf and no true minimum.", "top_above_the_reactants_eV": {"rev-vdW-DF2": 1.49, "r²SCAN+rVV10": 1.69, "optB88-vdW": 1.45, "RPBE": 1.42, "range": "0.27 eV, 18% of their mean size (0.24 eV without RPBE)"}, "top_above_the_free_molecule_eV": {"rev-vdW-DF2": 0.24, "r²SCAN+rVV10": 0.25, "optB88-vdW": 0.31, "RPBE": 1.06, "range": "0.82 eV, 176% of their mean size (0.07 eV without RPBE)", "signs": "agree"}, "reaction_energy_eV": {"rev-vdW-DF2": 0.04, "r²SCAN+rVV10": 0.01, "optB88-vdW": 0.06, "RPBE": 0.04, "range": "0.05 eV, of values near zero (0.05 eV without RPBE)", "signs": "too near zero to tell"}, "rates": {"about": "By transition-state theory, at kT/h over the highest in free energy of the top and the two sides, with no tunnelling, diffusion or count of equivalent paths. Where two fragments meet, a constant is per site, and is to be multiplied by both coverages. The adsorbate's atoms vibrate harmonically on a rigid slab, with imaginary modes and those under 50 cm⁻¹ raised to that, which understates the entropy of what is loosely bound.", "°C": [200, 300, 400], "forward": {"rev-vdW-DF2_zero_point_change_to_the_top_eV": -0.08, "rev-vdW-DF2_prefactor_over_the_top_at_300_°C_per_s": "3.5e+13", "log10_rate_constant_per_s": {"rev-vdW-DF2": [-1.7, 1.1, 3.0], "r²SCAN+rVV10": [-3.8, -0.7, 1.6], "optB88-vdW": [-1.3, 1.4, 3.3], "RPBE": [-0.9, 1.7, 3.6], "range": [2.9, 2.4, 2.0], "range_without_RPBE": [2.5, 2.1, 1.7]}}, "backward": {"rev-vdW-DF2_zero_point_change_to_the_top_eV": 0.06, "rev-vdW-DF2_prefactor_over_the_top_at_300_°C_per_s": "2.6e+13", "log10_rate_constant_per_s": {"rev-vdW-DF2": [-2.7, 0.2, 2.2], "r²SCAN+rVV10": [-5.2, -1.9, 0.4], "optB88-vdW": [-2.0, 0.7, 2.7], "RPBE": [-1.9, 0.8, 2.7], "range": [3.3, 2.7, 2.3], "range_without_RPBE": [3.2, 2.6, 2.3]}}, "from_the_gas": {"about": "Of an ideal gas that is trapped at every collision, and then either leaves or takes this step, on 15 sites a nm².", "collisions_per_site_and_s_at_10_Pa": [15000.0, 14000.0, 13000.0], "log10_chance_per_collision": {"rev-vdW-DF2": [-6.0, -5.5, -5.2], "r²SCAN+rVV10": [-6.1, -5.6, -5.2], "optB88-vdW": [-6.7, -6.1, -5.7], "RPBE": [-14.7, -12.7, -11.3], "range": [8.7, 7.2, 6.1], "range_without_RPBE": [0.7, 0.6, 0.5]}}}, "in_rev-vdW-DF2": {"apart": {"C2H4*": "C to 1 Mo and 1 Si (×2); H to 1 Mo (×2)", "CH2*": "C to 1 Mo and 2 Si; H to 1 Mo"}, "along_the_path": {"before": {"eV_against_the_top_on_the_structures_mesh": -1.45, "parting_C1–C4_Å": 1.51, "bonded": "C to 1 Mo and 1 Si (×2); H to 1 Mo (×2)"}, "top": {"eV_against_the_top_on_the_structures_mesh": 0.0, "parting_C1–C4_Å": 2.26, "bonded": "C to 1 Mo and 1 Si (×2)"}, "after": {"eV_against_the_top_on_the_structures_mesh": -0.62, "parting_C1–C4_Å": 3.0, "bonded": "C to 1 Mo and 1 Si (×2)"}}, "at_the_top": {"bonds_to_the_slab_Å": {"C1–Si(s)": [2.01], "C1–Mo(s)": [2.23], "C4–Si(s)": [2.04], "C4–Mo(s)": [2.21]}, "own_bonds_Å": {"C1–H2": 1.1, "C1–H3": 1.1, "C4–H5": 1.1, "C4–H6": 1.1}, "bader_charge_e": -1.33, "bader_charges_e": {"C1": -0.75, "H2": 0.04, "H3": 0.03, "C4": -0.71, "H5": 0.03, "H6": 0.04}, "work_function_eV": {"clean": 4.45, "with_it": 4.28}, "d_band_centre_of_the_bonded_atoms_when_clean_eV": -0.11, "largest_move_of_a_slab_atom_Å": 0.24, "wavenumbers_cm-1": "305i 148 203 223 468 472 614 631 759 776 865 869 1318 1340 2941 2949 3025 3041", "structure_Å": "C1 0.00 0.00 1.77; H2 0.86 -0.07 2.44; H3 -0.94 -0.04 2.34; C4 0.45 2.22 1.78; H5 -0.42 2.59 2.34; H6 1.26 1.95 2.46; Si(s) -0.43 1.22 0.23; Mo(s) 0.42 -1.23 -0.04; Mo(s) 1.26 3.18 -0.05"}}, "notes": ["No barrier was sought between the gas and its adsorbed state."], "run_times": ["a search for a fragment's poses with the learned potential PET-MAD (90 atoms): 125 s on 16 vCPUs (AMD EPYC).", "a search for a step's saddles with the learned potential PET-MAD (90 atoms): 465 s on 16 vCPUs (AMD EPYC).", "rev-vdW-DF2 search for a saddle and its ends in our DFT code, with the learned potential PET-MAD choosing the steps (90 atoms): 729 s on 16 vCPUs (AMD EPYC).", "rev-vdW-DF2 relaxation of a slab in our DFT code (84 atoms): 23 s on 16 vCPUs (AMD EPYC).", "rev-vdW-DF2 single point on a slab in our DFT code, with a search for lower electronic states, 3 runs (84 to 90 atoms): 35 to 1,031 s each on 16 vCPUs (AMD EPYC, Intel Xeon).", "r²SCAN+rVV10 single point on a slab in our DFT code, with a search for lower electronic states, 2 runs (84 to 90 atoms): 166 to 251 s each on 16 vCPUs (AMD EPYC, Intel Xeon).", "optB88-vdW single point on a slab in our DFT code, with a search for lower electronic states, 2 runs (84 to 90 atoms): 63 to 94 s each on 16 vCPUs (Intel Xeon).", "RPBE single point on a slab in our DFT code, with a search for lower electronic states, 2 runs (84 to 90 atoms): 32 to 101 s each on 16 vCPUs (AMD EPYC, Intel Xeon).", "searches for saddles and their ends with a learned potential, and not DFT (90 atoms): 13 s on one shared H100.", "rev-vdW-DF2 force constants of an adsorbate by finite differences in our DFT code (90 atoms): 557 s on 16 vCPUs (Intel Xeon)."]}